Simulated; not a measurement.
{"reaction": "YCl3(NMe3) → YCl3 + NMe3", "what": "Loss of NMe3 from trichloro(trimethylamine)yttrium as a neutral molecule, in the gas", "ligands": {"NMe3": "trimethylamine"}, "about": "Each species is calculated as one uncharged molecule in vacuum, in its lowest form found, whatever its form in a real solid, liquid or vapour. Molecules are chosen to fill series, and some have never been made.", "series": ["Loss of NMe3 from MCl3(NMe3) as a neutral molecule, in the gas", "Loss of L from YCl3L as a neutral molecule, in the gas"], "method": {"program": "The DFT code, in Gaussian basis sets, with all electrons and scalar relativity (X2C).", "structures": "Shapes, conformers and spins were searched with the learned potential OrbMol-v2. The lowest few of each spin were then relaxed in PBE0-D3(BJ), which also gave the harmonic vibrations. That used x2c-TZVPPall on C and H, and the energies' basis on other atoms.", "energies": "Single points on those structures, each with a search for lower electronic states, in x2c-TZVPPall (quadruple zeta from K on) with added diffuse functions, and with no counterpoise correction. Open shells are unrestricted, and so is a singlet where that lowers it. Each species has the spin that is lowest in ωB97M-V, which is the main method. ωB97M(2) is a double hybrid.", "CCSD(T)": "On restricted Hartree–Fock orbitals, in x2c-TZVPPall, plus MP2's change on going to x2c-QZVPPall with added diffuse functions. Hf to Hg instead have cc-pwCVTZ-PP and cc-pwCVQZ-PP, with core potentials. The valence is correlated, with any shells just under it, and the rest is frozen. It isn't extrapolated to a complete basis.", "thermal_terms": "An ideal gas at 1 bar, of rigid rotors with PBE0-D3(BJ)'s unscaled harmonic vibrations. The entropy of modes under about 100 cm⁻¹ is damped by Grimme's formula. Only one conformer counts, so entropies and free energies of floppy molecules are rough. All the methods share these terms, and the spin–orbit shift.", "charges_and_bond_orders": "Intrinsic charges and spin populations come from the DFT code's own form of intrinsic atomic orbitals, and bond orders are Wiberg–Mayer indices in similar orbitals.", "spin_orbit_coupling": "Its shift is that of self-consistent two-component PBE0, in a triple-zeta basis with spin–orbit core potentials on heavy atoms. A light degenerate radical has its first-order lowering instead, and a free F, Cl or Br atom has its hydride's shift plus that lowering (an atom's from the DFT code's built-in PBE atom)."}, "check_against_measurements": "This reaction counts as unchecked, as the check had too few cases like it. On 25 measured binding enthalpies of neutral ligands (mostly CO on transition metals, and amines and ethers on group 13), ωB97M-V is off by a mean of 13 kJ/mol (12%), and misses the marks that were set beforehand.", "check_of_the_search": "Of 139 random reactions that were searched again, with 2.5 times the effort and other random starts, 0 of 263 species and 2 of 32 saddles came out over 4 kJ/mol lower. The largest fall in a barrier was 41 kJ/mol (13%). The reaction enthalpies moved by a mean of 0.1 kJ/mol (0.04%). That leaves out 1 whose repeat hadn't ended.", "products_less_reactants": {"enthalpy_at_298_K_kJ_per_mol": {"ωB97M-V": 166.7, "PBE0-D3(BJ)": 163.5, "r²SCAN-D4": 161.9, "ωB97M(2)": 170.3, "CCSD(T)": 173.7}, "agreement": "The 5 values agree on its sign. They span 12 kJ/mol, or 7% of ωB97M-V's.", "its_parts_kJ_per_mol": {"ωB97M-V electronic energy": 175.2, "spin–orbit shift": 0.0, "PBE0-D3(BJ) zero-point energy": -7.4, "heating to 298 K": -1.1}, "PBE0-D3(BJ)_entropy_at_298_K_J_per_mol_K": 162, "ωB97M-V_Gibbs_energy_at_1_bar_kJ_per_mol": {"298 K": 118, "500 K": 84, "700 K": 50}, "D3(BJ)_dispersion's_part_of_PBE0's_value_kJ_per_mol": 22.6}, "the_broken_bond_in_PBE0-D3(BJ)": {"ligand": "NMe3", "distances_Å": {"Y–N": 2.402}, "bond_order": 0.39, "relaxed_force_constant_N_per_m": 105, "ligand's_intrinsic_charge_e": 0.23, "ligand's_Bader_charge_e": 0.09, "electronic_energy_to_part_the_unrelaxed_fragments_kJ_per_mol": 180, "their_relaxation_afterwards_kJ_per_mol": {"the rest": -4, "the ligand": -4}}, "ceilings_on_the_rate": {"method": "A rough ceiling, as no path was searched: the equilibrium constant, times the rate at which the two products would rejoin if every collision of hard spheres 5 Å across did so, and at most kT/h. A barrier to rejoining, a change of spin or the need to line up makes the real rate lower, perhaps by powers of ten. It's the forward rate alone, in the high-pressure limit, so a small molecule at a reactor's pressure can be far slower, and a surface far faster. The rates aren't checked against measurements, and an error of 10 kJ/mol changes one 8-fold at 300 °C. The methods share their entropies, whose error can be tenfold too, and isn't in the spread.", "200 °C": {"log10_of_the_rate_per_s": {"ωB97M-V": 0.0, "PBE0-D3(BJ)": 0.3, "r²SCAN-D4": 0.5, "ωB97M(2)": -0.4, "CCSD(T)": -0.8}, "spread_across_methods_in_powers_of_ten": 1.3, "in_ωB97M-V": {"set_by": "the products' parting", "ΔH_kJ_per_mol": 164, "log10_of_the_prefactor_of_exp(−ΔH/RT)_per_s": 18.1}}, "300 °C": {"log10_of_the_rate_per_s": {"ωB97M-V": 3.2, "PBE0-D3(BJ)": 3.5, "r²SCAN-D4": 3.6, "ωB97M(2)": 2.9, "CCSD(T)": 2.6}, "spread_across_methods_in_powers_of_ten": 1.1, "in_ωB97M-V": {"set_by": "the products' parting", "ΔH_kJ_per_mol": 162, "log10_of_the_prefactor_of_exp(−ΔH/RT)_per_s": 18.0}}, "400 °C": {"log10_of_the_rate_per_s": {"ωB97M-V": 5.5, "PBE0-D3(BJ)": 5.7, "r²SCAN-D4": 5.8, "ωB97M(2)": 5.2, "CCSD(T)": 4.9}, "spread_across_methods_in_powers_of_ten": 0.9, "in_ωB97M-V": {"set_by": "the products' parting", "ΔH_kJ_per_mol": 161, "log10_of_the_prefactor_of_exp(−ΔH/RT)_per_s": 17.9}}}, "species": [{"species": "YCl3(NMe3)", "name": "trichloro(trimethylamine)yttrium", "formula": "C3H9Cl3NY", "spin": "singlet", "starts_relaxed": {"by the learned potential": 32, "by DFT, until clearly higher": 1}, "in_PBE0-D3(BJ)": {"bonds_to_the_centre": [{"ligand": "Cl", "count": 3, "distances_Å": {"Y–Cl": 2.466}, "bond_order": 0.87, "relaxed_force_constant_N_per_m": 167, "ligand's_intrinsic_charge_e": -0.47}, {"ligand": "NMe3", "count": 1, "distances_Å": {"Y–N": 2.402}, "bond_order": 0.39, "relaxed_force_constant_N_per_m": 105, "ligand's_intrinsic_charge_e": 0.23}], "angles_degrees": {"Cl–Y–Cl": [119], "Cl–Y–N": [97]}, "centre's_charge_e": {"intrinsic": 1.2, "Bader": 2.13}, "dipole_moment_D": 5.67, "highest_filled_level_eV": -8.52, "orbital_gap_eV": 7.76, "zero_point_energy_kJ_per_mol": 331.1, "entropy_at_298_K_J_per_mol_K": 466, "strongest_harmonic_infrared_bands_[cm⁻¹,km/mol]": [[359, 223], [846, 38], [1045, 42], [1512, 74], [3025, 90]], "atoms_Å": "Y 0.000 0.000 0.000; Cl -0.089 -2.261 0.979; Cl 1.423 1.701 1.081; Cl -1.870 0.751 -1.422; C 2.770 -1.024 -1.209; N 1.514 -0.531 -1.787; C 0.901 -1.565 -2.630; C 1.759 0.685 -2.572; H 3.205 -0.255 -0.570; H 2.572 -1.915 -0.612; H 3.484 -1.276 -2.002; H -0.040 -1.194 -3.036; H 0.706 -2.455 -2.031; H 1.569 -1.830 -3.458; H 2.195 1.452 -1.932; H 2.448 0.476 -3.399; H 0.817 1.053 -2.979"}}, {"species": "YCl3", "name": "yttrium trichloride", "formula": "Cl3Y", "spin": "singlet", "starts_relaxed": {"by the learned potential": 16, "by DFT, until clearly higher": 3}, "in_PBE0-D3(BJ)": {"bonds_to_the_centre": [{"ligand": "Cl", "count": 3, "distances_Å": {"Y–Cl": 2.431}, "bond_order": 0.94, "relaxed_force_constant_N_per_m": 194, "ligand's_intrinsic_charge_e": -0.43}], "angles_degrees": {"Cl–Y–Cl": [120]}, "centre's_charge_e": {"intrinsic": 1.31, "Bader": 2.16}, "dipole_moment_D": 0.02, "highest_filled_level_eV": -9.13, "orbital_gap_eV": 6.29, "zero_point_energy_kJ_per_mol": 7.8, "entropy_at_298_K_J_per_mol_K": 340, "strongest_harmonic_infrared_bands_[cm⁻¹,km/mol]": [[384, 279]], "atoms_Å": "Y 0.000 0.000 0.000; Cl -0.500 -0.157 -2.374; Cl 1.723 1.524 0.785; Cl -1.231 -1.362 1.593"}}, {"species": "NMe3", "name": "trimethylamine", "formula": "C3H9N", "smiles": "CN(C)C", "spin": "singlet"}], "run_times": ["search over shapes, conformers and spins, with the learned potential OrbMol-v2, 3 runs (4 to 17 atoms): 13 to 87 s each on 4 vCPUs (AMD EPYC).", "PBE0-D3(BJ) relaxations and vibrations, in the DFT code (17 atoms): 291 s on 8 vCPUs (AMD EPYC).", "single points in four functionals, with PBE0's charges and bond orders, in the DFT code (17 atoms): 171 s on 8 vCPUs (AMD EPYC).", "PBE0-D3(BJ) relaxations and vibrations, in the DFT code, 2 runs (4 to 13 atoms): 19 to 115 s each on 4 vCPUs (AMD EPYC).", "single points in four functionals, with PBE0's charges and bond orders, in the DFT code, 2 runs (4 to 13 atoms): 26 to 40 s each on 4 vCPUs (AMD EPYC).", "PBE0 single points without and with spin–orbit coupling, in the DFT code (17 atoms): 21 s on 8 vCPUs (AMD EPYC).", "CCSD(T) in a triple-zeta basis, and MP2 in a quadruple-zeta one, in the DFT code (17 atoms): 415 s on 32 vCPUs (Intel Xeon).", "PBE0 single points without and with spin–orbit coupling, in the DFT code, 2 runs (4 to 13 atoms): 4 to 5 s each on 4 vCPUs (AMD EPYC).", "CCSD(T) in a triple-zeta basis, and MP2 in a quadruple-zeta one, in the DFT code, 2 runs (4 to 13 atoms): 13 to 22 s each on 8 vCPUs (AMD EPYC).", "PBE0-D3(BJ) single points of the two unrelaxed fragments, in the DFT code (4 atoms): 9 s on 4 vCPUs (AMD EPYC)."]}